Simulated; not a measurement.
{"material": "amorphous Si₄O₅N₂", "defect": "F in place of O", "method": "These results are calculated by density functional theory, in the hybrid HSE06 unless a key names another functional. The film is modelled by 6 periodic cells, with no surface, which were chosen from 32 for a low energy, a wide gap and few dangling bonds. First learned NEP potentials quenched them from the melt at about 4 K/ps and a chosen density, with springs against gas molecules, and the learned PET-MAD-S 1.6 annealed those. r²SCAN then aged each by keeping whichever of over 100 local disturbances lowered it, and r²SCAN+rVV10 relaxed it to zero stress. Plain r²SCAN then relaxed its atoms once more. Each site is a random O atom of a cell. The film only relaxes about the defect, and isn't melted or annealed with it, so an impurity that was there during growth may be bonded otherwise. Our plane-wave PAW DFT code relaxed each charge at fixed volume and spin, first in r²SCAN (500 eV) from distorted starts and from the neighbouring charges' structures, and then in HSE06 (450 eV) from the best of those, at the k-point (¼, ¼, ¼), with Γ too for the band edges. Spin–orbit coupling and zero-point motion are left out. Charged cells have Kumagai and Oba's correction, and vertical levels that of Gake et al., both in our own code, with the film's dielectric constants from perturbation theory in r²SCAN, at Γ in one to three of its cells.", "known_error": "In our tests, mostly on vacancies, H and main-group guests in oxides and nitrides, a site's thermodynamic level in HSE06 moved by 0.05 eV in VASP at the same structures (root mean square), by 0.2 in a cell four times as large, and by 0.2 with 60% more starts, which moved a mean of six sites by 0.1. Most hardly moved, and a few by 1 eV or more. Those starts moved HSE06's vertical levels by 0.4 eV, and formation energies in both HSE06 and r²SCAN by 0.2, apart from two sites in Si₃N₄. Where we compared them, HSE06's gaps of such cells lay from about 1.5 eV under measured ones (SiO₂ and AlN) to about 1 over (Nb₂O₅), so whether a level near an edge is in a real film's gap isn't settled.", "check_against_measurements": "We found no measured level of an identified defect in an amorphous nitride. In HSE06, eleven vertical levels in amorphous oxides were 0.9 eV from measured absorption, photoemission and detrapping energies (root mean square), which misses our bar of 0.6, though an absorption also has the attraction that these leave out. The error in a change was 1.2 eV, against 2.1 for predicting none. HSE06's thermodynamic levels in two silicate glasses failed against redox potentials in melts: under 80% of pairs were in order, and changes were worse than predicting none. A melt compensates each charge and these cells don't, and the errors follow the defect's charge, by about 1 eV for each unit.", "warnings": ["Some of these results are doubtful; see the notes after them."], "definitions": "A level is the Fermi level at which two relaxed charges are equal in energy, whatever barrier lies between them. A vertical level keeps the atoms of its first charge, and has no attraction between electron and hole. Each method's edges are its own highest filled and lowest empty levels of the same cell with nothing added. They can be tail states, and they and the film's own traps can lie on the miscoordinated atoms that a fast quench leaves. U is the level at which a charge gains an electron less that at which it loses one. It is given only at sites where every carrier is on or beside the defect, so its mean needn't be the difference of the mean levels. A carrier counts as spread if under about half of it lies in a sphere of 15 atoms' volume. So small a cell can't hold a shallow, hydrogen-like state. A state with no unpaired electron is spin-restricted. Each method has its own state of each charge, which is the lowest that it found, except that one with a spread carrier has to be 0.7 eV lower to count, and one with a carrier trapped elsewhere 0.5 eV. Charges that weren't tried can be lower, as the film itself can trap further carriers. A bond is any contact within 0.45 Å of the covalent radii's sum that no third atom bridges at over 80°. Formation energies have the Fermi level at the method's own valence edge, and exchange atoms with F₂ molecules and O₂ molecules. They leave out what the glass itself gained, where undoing the defect shows a gain. An atom's spin or share is that in its Voronoi cell.", "charges_tried": ["+1", "0", "−1"], "site": "2 of 6", "place_angstrom": [5.9, 7.86, 4.61], "bonds_of_the_O_that_was_there_in_r2scan": "Si at 1.60, Si at 1.61 Å", "the_host_cells_atoms_by_number_of_bonds_in_r2scan": {"N": {"3": 20}, "O": {"2": 50}, "Si": {"4": 40}}, "structure_before_relaxing_made_from_the_r2scan_host": {"lattice_angstrom": [[11.634, -0.256, 0.171], [-0.246, 10.845, -0.217], [0.17, -0.221, 11.274]], "positions_angstrom": {"N1": [8.32, 10.47, 7.7], "N2": [6.98, 2.44, 10.48], "N3": [9.08, 9.71, 2.35], "N4": [3.96, 1.21, 9.97], "N5": [8.33, 8.08, 0.65], "N6": [2.62, 1.89, 1.25], "N7": [1.81, 10.09, 5.14], "N8": [1.41, 1.36, 3.61], "N9": [5.89, -0.08, 9.21], "N10": [10.74, 10.32, 4.77], "N11": [5.42, 3.19, 5.36], "N12": [10.48, 3.26, 8.0], "N13": [1.07, 9.55, 2.85], "N14": [8.21, -0.28, 4.99], "N15": [11.22, 9.08, 0.45], "N16": [10.86, 7.43, 2.22], "N17": [5.6, 4.95, 9.58], "N18": [10.18, 1.37, 3.58], "N19": [5.34, 3.08, 8.09], "N20": [-0.11, 7.8, 4.72], "O21": [5.24, 10.31, 4.9], "O22": [11.15, 0.43, 7.83], "O23": [4.52, 2.61, 2.85], "O24": [7.87, 3.74, 8.15], "O25": [1.38, 0.36, 10.49], "O26": [11.75, 2.07, 5.91], "O27": [9.12, 4.36, 5.88], "O28": [1.71, 5.86, 5.17], "O29": [5.25, 1.02, 0.85], "O30": [6.88, 5.55, 5.53], "O31": [10.81, 0.75, 0.96], "O32": [8.95, 2.41, 1.3], "O33": [11.31, 6.09, 7.1], "O34": [4.63, 5.37, 6.89], "O35": [10.32, 8.5, 7.99], "O36": [0.43, 4.8, 9.52], "O37": [9.09, 1.88, 6.39], "O38": [10.16, 10.27, 9.82], "O39": [7.41, 8.49, 9.22], "O40": [11.44, 5.17, 3.67], "O41": [3.54, 6.33, 0.11], "O42": [1.93, 2.99, 10.53], "O43": [6.6, 1.35, 3.65], "O44": [4.68, 5.6, 4.21], "O45": [3.8, 8.44, 5.98], "O46": [1.3, 2.67, 8.06], "O47": [5.39, 4.92, 1.01], "O48": [9.62, 3.59, 10.44], "O49": [6.78, 3.88, 3.09], "O50": [9.83, 5.87, 9.06], "O51": [6.67, 6.44, 2.63], "O52": [2.02, 3.88, 3.31], "O53": [6.73, 1.18, 6.71], "O54": [2.93, 9.96, 7.92], "O55": [6.09, 7.11, 11.06], "O56": [4.26, 7.54, 2.4], "O57": [2.06, 6.27, 2.49], "O58": [3.76, 0.11, 2.95], "O59": [8.78, 6.82, 6.79], "O60": [7.9, 4.72, 0.89], "O61": [6.95, 9.66, 11.48], "O62": [6.14, 9.01, 7.02], "O63": [4.24, 1.04, 7.07], "O64": [9.13, 6.36, 4.19], "O65": [6.45, 9.67, 2.68], "O66": [0.09, 3.08, 1.82], "O67": [2.95, 4.62, 8.71], "O68": [2.01, 8.18, 0.84], "O69": [1.51, 8.06, 6.86], "Si70": [2.51, 9.27, 6.49], "Si71": [5.29, 8.89, 5.67], "Si72": [1.54, 2.6, 2.43], "Si73": [11.56, 1.11, 4.63], "Si74": [6.72, -0.16, 4.16], "Si75": [0.34, 9.4, 4.43], "Si76": [10.49, 4.37, 9.31], "Si77": [3.0, 7.06, 1.46], "Si78": [7.26, 8.17, 10.78], "Si79": [9.61, -0.23, 3.99], "Si80": [10.37, 1.9, 1.97], "Si81": [0.77, 6.97, 5.93], "Si82": [4.51, 4.57, 8.3], "Si83": [0.61, 8.67, 1.5], "Si84": [8.27, 3.31, 0.14], "Si85": [5.83, 2.75, 3.75], "Si86": [5.39, 4.93, 5.53], "Si87": [6.72, 4.99, 1.93], "Si88": [8.46, 5.8, 5.57], "Si89": [2.5, 1.51, 10.84], "Si90": [2.34, -0.09, 3.72], "Si91": [1.65, 3.8, 9.18], "Si92": [5.25, 5.72, 11.05], "Si93": [8.2, 0.55, 6.51], "Si94": [1.43, 5.33, 3.64], "Si95": [11.58, -0.48, 11.16], "Si96": [4.25, 0.28, 8.54], "Si97": [6.59, 3.53, 9.15], "Si98": [11.54, 2.0, 7.51], "Si99": [5.68, 1.1, 10.53], "Si100": [7.59, 9.44, 1.58], "Si101": [9.94, 10.1, 8.23], "Si102": [10.06, 6.89, 7.78], "Si103": [6.86, 9.72, 8.29], "Si104": [9.06, 3.33, 7.1], "Si105": [5.33, 6.9, 3.45], "Si106": [5.42, 2.12, 6.72], "Si107": [4.08, 1.36, 1.93], "Si108": [10.67, 6.61, 3.7], "Si109": [9.84, 8.48, 1.32], "F110": [5.9, 7.86, 4.61]}}, "gap_in_hse06_ev": 5.33, "gap_in_r2scan_ev": 4.35, "levels": [{"charges": "+1/0", "above_valence_edge_in_hse06_ev": 3.1, "below_conduction_edge_in_hse06_ev": 2.23, "above_valence_edge_in_r2scan_ev": 2.38, "notes_on_hse06": ["Here the spin changes on the atoms beside the F, and hardly on the F itself."]}, {"charges": "0/−1", "above_valence_edge_in_hse06_ev": 2.6, "below_conduction_edge_in_hse06_ev": 2.72, "above_valence_edge_in_r2scan_ev": 1.98, "notes_on_hse06": ["Here the spin changes on the atoms beside the F, and hardly on the F itself."]}, {"charges": "+1/−1", "above_valence_edge_in_hse06_ev": 2.85, "below_conduction_edge_in_hse06_ev": 2.47, "above_valence_edge_in_r2scan_ev": 2.18}], "vertical_levels": [{"from_charge": "0", "to_charge": "+1", "above_valence_edge_in_hse06_ev": 0.16, "below_conduction_edge_in_hse06_ev": 5.17}, {"from_charge": "0", "to_charge": "−1", "above_valence_edge_in_hse06_ev": 5.34, "below_conduction_edge_in_hse06_ev": -0.02, "notes_on_hse06": ["Here it lies within the conduction band."]}, {"from_charge": "−1", "to_charge": "0", "above_valence_edge_in_hse06_ev": 0.29, "below_conduction_edge_in_hse06_ev": 5.03}], "u_by_charge_in_hse06_ev": {"0": -0.5}, "states_in_hse06": [{"charge": "+1", "unpaired_electrons": 0, "lowest_of_the_charges_tried_at_fermi_levels": "below 2.85 eV", "formation_energy_in_hse06_ev": -0.6, "formation_energy_in_r2scan_ev": 0.08, "correction_included_in_hse06_ev": 0.37, "bonds_of_the_added_F": "Si at 1.72, Si at 1.74 Å", "unpaired_electrons_tried_in_either_method": [0], "starts": {"HSE06": 1, "r²SCAN": 7}, "largest_force_ev_per_angstrom": 0.038, "relaxed_positions_of_atoms_that_moved_over_0.15_angstrom": {"Si105": [5.25, 6.8, 3.35]}}, {"charge": "0", "unpaired_electrons": 1, "carriers": "on or beside the defect", "formation_energy_in_hse06_ev": 2.5, "formation_energy_in_r2scan_ev": 2.46, "bonds_of_the_added_F": "Si at 1.58 Å", "atoms_with_most_spin": [{"atom": "Si105", "spin": 0.6, "from_the_added_atom_angstrom": 2.6, "bonds": "O at 1.62, O at 1.65, O at 1.66 Å"}], "unpaired_electrons_tried_in_either_method": [1], "starts": {"HSE06": 1, "r²SCAN": 14}, "largest_force_ev_per_angstrom": 0.032, "relaxed_positions_of_atoms_that_moved_over_0.15_angstrom": {"O21": [5.32, 10.22, 4.99], "O39": [7.48, 8.6, 9.33], "O41": [3.45, 6.25, -0.06], "O45": [3.95, 8.3, 5.91], "O54": [3.09, 9.88, 7.84], "O56": [4.11, 7.44, 2.17], "O57": [1.94, 6.14, 2.33], "O61": [6.87, 9.64, 11.61], "O62": [5.97, 9.1, 7.31], "O65": [6.44, 9.58, 2.82], "O68": [1.86, 8.08, 0.7], "O69": [1.62, 7.99, 6.79], "Si70": [2.65, 9.17, 6.41], "Si71": [5.44, 8.86, 5.84], "Si77": [2.85, 6.95, 1.28], "Si103": [6.89, 9.82, 8.41], "Si105": [5.12, 6.98, 3.36], "F110": [6.6, 7.98, 5.22]}}, {"charge": "−1", "unpaired_electrons": 0, "carriers": "on or beside the defect", "lowest_of_the_charges_tried_at_fermi_levels": "above 2.85 eV", "formation_energy_in_hse06_ev": 5.1, "formation_energy_in_r2scan_ev": 4.44, "correction_included_in_hse06_ev": 0.33, "bonds_of_the_added_F": "Si at 1.68 Å", "shortest_new_or_shortened_unbridged_contacts_between_the_films_cations": ["Si71–Si105 at 2.43 Å"], "unpaired_electrons_tried_in_either_method": [0, 2], "starts": {"HSE06": 1, "r²SCAN": 12}, "largest_force_ev_per_angstrom": 0.034, "relaxed_positions_of_atoms_that_moved_over_0.15_angstrom": {"N14": [8.27, -0.12, 4.94], "O21": [5.36, 10.12, 4.92], "O45": [3.94, 8.3, 5.88], "O51": [6.57, 6.52, 2.78], "O54": [3.06, 9.87, 7.85], "O62": [5.93, 8.94, 7.14], "Si70": [2.7, 9.16, 6.4], "Si71": [5.54, 8.58, 5.5], "Si87": [6.65, 5.09, 2.04], "Si105": [5.22, 7.07, 3.62], "F110": [7.17, 8.25, 5.24]}}], "notes_on_the_results": {"warnings": ["HSE06 often shares a hole between two O in silica, as at five of our six sites of Al there, where spin resonance finds it on one."]}}